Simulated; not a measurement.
{"formula": "C13H10N4O4", "space_group": "P-1", "property": "refractive index and optical absorption", "method": {"name": "r²SCAN+rVV10 by independent particles, moved to HSE06's gap, without excitons, local fields, phonons or spin–orbit coupling", "program": "dft", "known_error": "In our tests on three crystals of molecules or rare-gas atoms the refractive index was 6 to 9% too high, partly because their relaxed cells are denser than the measured ones."}, "notes": ["Local fields, which are strong in a molecule or a molecular ion, would lower the index most along its bonds, and can halve the birefringence, though they hardly changed a carbonate's.", "The onsets rest on HSE06's gap, which is too narrow in such crystals, and leave out excitons, which lower a real edge and so take back much of that error, or reverse it. In our two tests, that gap lay 0.3 and 0.4 eV above the measured edge of absorption.", "Coordinates of k are in the reciprocal axes of the conventional cell.", "The remaining notes are on the crystal's structure and ground state.", "In a crystal of molecules, the gap in r²SCAN+rVV10 was typically 35 to 45% narrower than by G₀W₀ in our tests."], "structure": {"cell": {"a": 7.472, "b": 8.648, "c": 10.096, "alpha": 75.79, "beta": 74.63, "gamma": 76.84}, "sites": [["C", "2i", 0.0333, 0.0718, 0.2389], ["C", "2i", 0.0616, 0.7271, 0.005], ["C", "2i", 0.0794, 0.3, 0.0463], ["C", "2i", 0.1104, 0.9539, 0.8111], ["C", "2i", 0.1269, 0.2002, 0.167], ["C", "2i", 0.1609, 0.854, 0.9329], ["C", "2i", 0.2575, 0.5063, 0.5599], ["C", "2i", 0.2903, 0.5601, 0.6689], ["C", "2i", 0.3187, 0.3465, 0.5427], ["C", "2i", 0.3799, 0.4501, 0.7654], ["C", "2i", 0.3731, 0.7891, 0.0892], ["C", "2i", 0.4075, 0.237, 0.6401], ["C", "2i", 0.4355, 0.2862, 0.7546], ["H", "2i", 0.0721, -0.0065, 0.332], ["H", "2i", 0.0895, 0.6514, 0.1026], ["H", "2i", 0.1559, 0.3972, 0.9918], ["H", "2i", 0.1832, 0.0542, 0.7565], ["H", "2i", 0.2463, 0.6862, 0.6768], ["H", "2i", 0.2969, 0.309, 0.4546], ["H", "2i", 0.3231, 0.6743, 0.1311], ["H", "2i", 0.3633, 0.9875, 0.932], ["H", "2i", 0.4052, 0.4905, 0.8512], ["H", "2i", 0.4594, 0.1124, 0.6283], ["O", "2i", 0.09, 0.7568, 0.4856], ["O", "2i", 0.1399, 0.5742, 0.3601], ["O", "2i", 0.3324, 0.1339, 0.3143], ["O", "2i", 0.3533, 0.3492, 0.1508], ["N", "2i", 0.1565, 0.6197, 0.4623], ["N", "2i", 0.2798, 0.2297, 0.2141], ["N", "2i", 0.3033, 0.886, 0.9808], ["N", "2i", 0.4893, 0.8307, 0.1429]], "relaxed_in": "r²SCAN+rVV10", "starting_structure": "a measured one from the Crystallography Open Database"}, "values": {"refractive_index_at_long_wavelengths": 1.98, "electronic_permittivity": 4.01, "refractive_index_at_589_nm": 2.19, "refractive_index_at_589_nm_by_polarisation": {"at 51° from c": 1.63, "at 18° from b": 2.03, "at 39° from a": 2.91}, "birefringence_at_long_wavelengths": 0.814, "birefringence_at_589_nm": 1.273, "abbe_number": 3.5, "onset_of_direct_absorption_at_1_per_μm_eV": 2.75, "onset_above_band_gap_eV": 0.03, "onset_of_direct_absorption_at_10_per_μm_eV": 2.81, "direct_absorption_at_589_nm_per_μm": 0, "efficiency_of_an_ideal_solar_cell_0.5_μm_thick_by_direct_absorption_percent": 7.8}, "ground_state": {"method": "r²SCAN+rVV10", "program": "dft", "energy_above_hull_meV_per_atom": 418, "magnetic_order": "none"}, "notes_on_the_results": {"notes": ["Every transition is moved up by 0.68 eV, which makes the least direct gap 2.75 eV, as in HSE06. The band gap in HSE06 is 2.72 eV, and without phonons nothing is absorbed between the two.", "The transition across r²SCAN+rVV10's least direct gap, at the zone-boundary point k = (0.5, 0.5, 0), is forbidden or nearly so: its Kane energy 2|p|²/m is under 0.01 eV. The first transition at that point whose mean Kane energy is 1 eV or more lies 0.03 eV higher. But absorption is strong just above that gap, so the transition across the least direct gap doesn't describe the edge.", "Some polarisation reaches 1 per μm at 2.75 eV, and at 3.66 eV all of them do, a spread of 0.91 eV. The first polarisation lies at 32° from a and the last at 35° from c, 78° apart.", "Up to 10 eV, the mean ε₂, smoothed by 0.1 eV, has 6 peaks, of which the lowest in energy and the most prominent are 9.5 at 3.0 eV, 1.8 at 3.9 eV, 3.4 at 5.2 eV and 3.8 at 5.8 eV.", "The mean indices, the absorption, its onsets and the efficiency are from n and k averaged over the three principal polarisations, whose permittivities are the eigenvalues of the complex tensor. The electronic permittivity is the mean of those eigenvalues in the static limit, and so needn't be the mean index squared.", "Sunlight (AM1.5G) offers 3.8 mA/cm² above the band gap of 2.72 eV, of which a film 500 nm thick on a mirror, with no reflection at its front, absorbs 3.5. With only the radiative loss of a perfect absorber with that gap, a film's efficiency would be 7.8%.", "The remaining notes are on the crystal's structure and ground state.", "Its volume ends 8% smaller than in the measured structure from which it began. The calculation leaves out thermal and zero-point expansion."]}, "run_times": {"this_property": ["HSE06 single point with band energies (62 atoms, 18 k-points, bands at 7 k-points): 42 s on 32 vCPUs (Intel Xeon).", "r²SCAN+rVV10 single point with independent-particle optics (62 atoms, 36 k-points, 253 bands, k·p interpolation between the k-points): 47 s on 16 vCPUs (AMD EPYC).", "r²SCAN+rVV10 single point with independent-particle optics (62 atoms, 36 k-points, 1 k-point for the optics, 80 empty bands): 36 s on 16 vCPUs (AMD EPYC).", "Together these used 45 vCPU-minutes."]}}